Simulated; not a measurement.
{"formula": "Zr4NiGa3", "space_group": "Pmm2", "property": "relaxed structure and formation energy", "method": {"name": "r²SCAN", "program": "dft", "known_error": "On alloys and other crystals with few anions or none in our tests, it missed measured formation enthalpies by 0.05 eV per atom and volumes by 1.5% on average. Its competing phases and elements may have used any of our builds. Put on one zero, their energies agreed within 0.13 meV per atom in nine of ten, but about one magnetic run in fifty ended in another state."}, "notes": ["A learned potential took the relaxation's first steps, and DFT finished it. No distortion of lower symmetry was looked for, except any that an order of spins or orbitals brings, so the crystal may be unstable against one.", "The hull is built from a list of measured and predicted phases of these elements, in the same method. Most of those were relaxed by a learned potential and then loosely by DFT, which in a few left the potential's cell as it was.", "In our tests the cohesive energies of 22 transition metals missed by 0.4 eV per atom on average, and a compound carries its elements' errors in proportion.", "The states at the Fermi level are averaged over about 0.1 eV.", "A label such as Zr1 counts that element's sites, in the structure's order.", "The formation energy is relative to ω-Zr (lower in r²SCAN than its usual form), ferromagnetic fcc Ni and α-Ga.", "Our list of phases has no other structure of this formula, so none was compared."], "values": {"formation_energy_eV_per_atom": -0.597, "energy_above_hull_meV_per_atom": 61, "cohesive_energy_eV_per_atom": 5.09, "band_gap_eV": 0.0, "states_at_fermi_level_per_eV_per_atom": 0.76, "unenhanced_sommerfeld_coefficient_mJ_per_K2_per_mol_of_atoms": 1.8, "density_g_per_cm3": 7.04, "volume_Å3_per_atom": 18.65, "magnetic_order": "none", "dimensions_of_bonding": 3, "is_polar": true, "nearest_neighbours_Å": {"Ga–Ga": 2.51, "Ni–Ga": 2.52, "Zr–Ni": 2.66, "Zr–Ga": 2.79}, "neighbours": {"Zr1": "1 Ni at 2.66 Å, 6 Ga (4 at 2.80 and 2 at 3.03 Å) and 6 Zr (4 at 3.45 and 2 at 3.61 Å)", "Zr2": "7 Ga (4 at 2.80, 1 at 2.83 and 2 at 3.01 Å) and 6 Zr (4 at 3.44 and 2 at 3.61 Å)", "Zr3": "5 Ga (4 at 2.79 and 1 at 2.85 Å), 2 Ni at 3.02 Å and 6 Zr at 3.44 Å", "Zr4": "4 Ni at 2.75 Å, 3 Ga at 2.88 Å and 6 Zr (2 at 3.44 and 4 at 3.45 Å)", "Ni": "2 Ga at 2.52 Å and 7 Zr (1 at 2.66, 4 at 2.75 and 2 at 3.02 Å)", "Ga1": "2 Ni at 2.52 Å (99° apart) and 7 Zr (4 at 2.79, 1 at 2.83 and 2 at 2.88 Å)", "Ga2 and Ga3": "2 Ga at 2.51 Å (100° apart) and 7 Zr at 2.80 to 3.03 Å"}, "shortest_distances_of_other_pairs_Å": {"Ni–Ni": 3.81}, "lowest_mixture_of_other_formulas": [{"formula": "ZrGa", "space_group": "I4_1/amd", "share_of_atoms": 0.75, "formation_energy_eV_per_atom": -0.724, "structure_is_from": "the Materials Project"}, {"formula": "ZrNi", "space_group": "Cmcm", "share_of_atoms": 0.25, "formation_energy_eV_per_atom": -0.456, "structure_is_from": "the Materials Project"}], "energy_above_that_mixture_meV_per_atom": 61}, "structure": {"cell": {"a": 3.813, "b": 3.839, "c": 10.195}, "sites": [["Zr", "1a", 0, 0, 0], ["Zr", "1b", 0, 0.5, 0.3003], ["Zr", "1c", 0.5, 0, 0.5095], ["Zr", "1d", 0.5, 0.5, 0.7896], ["Ni", "1a", 0, 0, 0.739], ["Ga", "1b", 0, 0.5, 0.5781], ["Ga", "1c", 0.5, 0, 0.2304], ["Ga", "1d", 0.5, 0.5, 0.0722]], "relaxed_in": "r²SCAN", "before_relaxation": {"source": "a guess, made by putting other elements into a known structure and scaling its cell", "space_group": "Pmm2", "cell": {"a": 3.773, "b": 3.904, "c": 10.232}, "sites": [["Zr", "1a", 0, 0, 0], ["Zr", "1b", 0, 0.5, 0.3078], ["Zr", "1c", 0.5, 0, 0.5181], ["Zr", "1d", 0.5, 0.5, 0.7964], ["Ni", "1a", 0, 0, 0.7443], ["Ga", "1b", 0, 0.5, 0.5835], ["Ga", "1c", 0.5, 0, 0.2373], ["Ga", "1d", 0.5, 0.5, 0.0782]]}}, "notes_on_the_results": {"notes": ["No lower state came from starting with parallel or opposed spins. The first, coarse run had moments, which died in the relaxation."]}, "run_times": {"relaxation_and_ground_state": ["The learned potential PET-OMat, first guess at the structure, which DFT may not use (8 atoms): 8 s on 4 vCPUs (AMD EPYC).", "r²SCAN single point, 19 runs (8 atoms): from 11 s (240 k-points, light settings) to 36 s (240 k-points, spin-polarised, light settings) on 4 vCPUs (AMD EPYC), summing to 7.4 min.", "r²SCAN single point, 5 runs (16 atoms, spin-polarised, light settings): from 14 s to 33 s (both of those: 120 k-points) on 16 vCPUs (AMD EPYC), summing to 2.1 min.", "r²SCAN relaxation, 3 runs (8 atoms): from 14 s (616 k-points, 4 steps) to 35 s (270 k-points, spin-polarised, 6 steps) on 16 vCPUs (AMD EPYC), summing to 79 s.", "r²SCAN single point with band energies (8 atoms, 288 k-points, bands at 272 k-points): 13 s on 16 vCPUs (AMD EPYC).", "Together these used 88 vCPU-minutes."]}}